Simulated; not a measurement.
{"formula": "HfVCl6", "space_group": "P-31c", "property": "relaxed structure and formation energy", "method": {"name": "r²SCAN+U+rVV10 (U = 1 eV on V)", "program": "dft", "known_error": "On oxides and halides with a U in our tests, it missed measured formation enthalpies by 0.03 eV per atom and volumes by 2% on average. Its competing phases and elements may have used any of our builds. Put on one zero, their energies agreed within 0.13 meV per atom in nine of ten, but about one magnetic run in fifty ended in another state."}, "notes": ["A learned potential took the relaxation's first steps, and DFT finished it. No distortion of lower symmetry was looked for, except any that an order of spins or orbitals brings, so the crystal may be unstable against one.", "The values with spin–orbit coupling rest on a further run, with no atom moved and the spins started along c. All the others leave it out.", "The hull is built from a list of measured and predicted phases of these elements, in the same method. Most of those were relaxed by a learned potential and then loosely by DFT, which in a few left the potential's cell as it was.", "The energies of the metals with a U, and of O₂, F₂ and Cl₂, each have a shift that is fitted to measured formation enthalpies.", "Through its 6 Cl, Hf shares edges with 3 V. Through its 6 Cl, V shares edges with 3 Hf.", "The formation energy is relative to hcp Hf, V's fitted energy and Cl₂'s fitted energy.", "Our list of phases has no other structure of this formula, so none was compared.", "Its gap is called direct or indirect in the zone of the magnetic cell, which is twice as large as the crystal's primitive cell and folds its bands.", "In our tests on five chlorides and bromides, the gap in r²SCAN with a U was up to 1.5 eV too narrow.", "r²SCAN+U+rVV10 can choose the wrong magnetic order, or give one to a crystal that really has none."], "caution": "Some of these results are doubtful; see the notes after them.", "values": {"formation_energy_eV_per_atom": -1.927, "energy_above_hull_meV_per_atom": 0, "band_gap_eV": 2.4, "gap_is_direct": false, "least_direct_gap_eV": 2.41, "density_g_per_cm3": 3.75, "volume_Å3_per_atom": 24.48, "magnetic_order": "antiferromagnetic", "kind_of_order_is_decided_in_this_method": false, "net_moment_μB_per_formula_unit": 0.0, "formation_energy_with_spin_orbit_eV_per_atom": -1.925, "band_gap_with_spin_orbit_eV": 2.36, "dimensions_of_bonding": 2, "is_polar": false, "nearest_neighbours_Å": {"Hf–Cl": 2.46, "V–Cl": 2.49}, "neighbours": {"Hf": "6 Cl at 2.46 Å [HfCl₆ octahedron]", "V": "6 Cl at 2.49 Å [VCl₆ octahedron]", "Cl": "1 Hf at 2.46 Å and 1 V at 2.49 Å (Hf–Cl–V 93°)"}, "shortest_distances_of_other_pairs_Å": {"Hf–V": 3.59}, "lowest_mixture_of_other_formulas": [{"formula": "HfCl4", "space_group": "P2/c", "share_of_atoms": 0.625, "formation_energy_eV_per_atom": -2.079, "structure_is_from": "the Materials Project"}, {"formula": "VCl2", "space_group": "P-3m1", "share_of_atoms": 0.375, "formation_energy_eV_per_atom": -1.623, "structure_is_from": "the Materials Project"}], "energy_above_that_mixture_meV_per_atom": -19}, "structure": {"cell": {"a": 6.216, "c": 11.705}, "sites": [["Hf", "2c", "1/3", "2/3", 0.25], ["V", "2a", 0, 0, 0.25], ["Cl", "12i", 0.0165, 0.3373, 0.1293]], "relaxed_in": "r²SCAN+U+rVV10 (U = 1 eV on V)", "before_relaxation": {"source": "a calculated one from the Open Quantum Materials Database", "space_group": "P-31c", "cell": {"a": 6.19, "c": 12.107}, "sites": [["Hf", "2c", "1/3", "2/3", 0.25], ["V", "2a", 0, 0, 0.25], ["Cl", "12i", 0.0155, 0.333, 0.1329]]}}, "notes_on_the_results": {"notes": ["The lowest orders that were compared lie within 1 meV per magnetic atom of each other, so in this method the crystal would order only below about 10 K, if at all, unless other pairs of spins couple more strongly.", "The strongest bonds, judged by their lengths, form layers, and the shortest contact between those is Cl–Cl at 3.66 Å.", "The magnetic order is undecided, since the lowest states are too close to rank with confidence.", "The gap depends on the order: in r²SCAN+U+rVV10 and on the same k-points, another state, with a net moment of 3.0 μB per formula unit, has a gap that is 0.11 eV narrower.", "Occupations of the d shells' natural orbitals, out of 1 for each spin, with U = 1 eV on V: V, majority 0.98 × 2, 0.97, 0.16 × 2 and minority 0.13 × 2, 0.04 × 2, 0.03."]}, "run_times": {"relaxation_and_ground_state": ["The learned potential PET-OMat, first guess at the structure, which DFT may not use (16 atoms): 11 s on 4 vCPUs (AMD EPYC).", "r²SCAN+U+rVV10 single point, 6 runs (spin-polarised): from 11 s (32 atoms, 16 k-points, light settings) to 63 s (16 atoms, 32 k-points, light settings) on 4 vCPUs, summing to 2.9 min.", "r²SCAN+U+rVV10 single point (32 atoms, 16 k-points, spin-polarised, light settings): 25 s on 16 vCPUs (Intel Xeon).", "r²SCAN+U+rVV10 relaxation, 3 runs (16 atoms, spin-polarised): from 14 s (32 k-points, 2 steps) to 35 s (32 k-points, 7 steps) on 4 vCPUs (Intel Xeon 6975P-C), summing to 77 s.", "r²SCAN+U+rVV10 relaxation (32 atoms, 72 k-points, spin-polarised, 2 steps): 70 s on 16 vCPUs (Intel Xeon).", "r²SCAN+U+rVV10 single point (16 atoms, 32 k-points, light settings): 14 s on 4 vCPUs (AMD EPYC 9R45).", "r²SCAN+U+rVV10 single point with band energies (32 atoms, 72 k-points, bands at 61 k-points, spin-polarised): 5 s on one H100 GPU.", "r²SCAN+U+rVV10 single point with band energies (32 atoms, 72 k-points, bands at 49 k-points, spin-polarised): 1.7 min on 16 vCPUs (Intel Xeon).", "r²SCAN+U+rVV10 single point with band energies (32 atoms, 8 k-points, bands at 13 k-points, spin-polarised): 49 s on 4 vCPUs (Intel Xeon 6975P-C).", "r²SCAN+U+rVV10+SOC single point with band energies (32 atoms, 8 k-points, bands at 13 k-points): 7.5 min on 16 vCPUs (AMD EPYC).", "Together these used 3.2 vCPU-hours and 5 s of an H100."]}}